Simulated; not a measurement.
{"formula": "HfZr3O", "space_group": "Pm-3m", "property": "Bader charges", "method": {"name": "r²SCAN, with Bader's analysis of the density", "program": "our DFT code", "known_error": "In our tests on over 100 crystals, our DFT code's and VASP's mean charges of an element differed by 0.01 e in the median, and by about 0.3 e at most, in perchlorates, where our DFT code's match a calculation with all the electrons."}, "notes": ["A Bader charge is not an oxidation state: in a salt it's usually smaller, and in an alloy it also counts how the atoms share the space.", "Our own script averages the atoms' charges, and gives any maximum of the density on a bond between two like atoms of a non-metal or metalloid to those atoms.", "Electrons between the atoms, as in an electride, count as an atom's unless the density has a maximum there.", "The values leave out spin–orbit coupling."], "values": {"mean_charges_e": {"Hf": -0.46, "Zr": 0.67, "O": -1.55}, "mean_basin_volumes_Å3": {"Hf": 25.7, "Zr": 19.1, "O": 10.3}}, "structure": {"cell": {"a": 4.534}, "sites": [["Hf", "1a", 0, 0, 0], ["Zr", "3c", 0, 0.5, 0.5], ["O", "1b", 0.5, 0.5, 0.5]], "relaxed_in": "r²SCAN", "starting_structure": "a calculated one from the Alexandria database"}, "ground_state": {"method": "r²SCAN", "program": "our DFT code", "energy_above_hull_meV_per_atom": 38, "magnetic_order": "none"}, "run_times": {"this_property": ["Our DFT code, r²SCAN single point with Bader charges (5 atoms, 11×11×11 k-mesh): 11 s on 4 vCPUs (AMD EPYC)."]}}